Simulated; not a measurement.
{"formula": "La2Zr2O7", "space_group": "Fd-3m", "property": "Raman spectrum", "method": {"name": "harmonic modes at Γ, from force constants, Born charges and Raman tensors by perturbation theory in r²SCAN, with Placzek's formula for a powder's areas at 532 nm and 300 K, off resonance", "program": "The DFT code, with our own scripts for the modes, their symmetries and their areas", "known_error": "In our tests on 40 insulators, half of 110 measured Raman lines were met within 1.4%, and nine in ten within 7%; the line of largest area was the one that is measured strongest in 8 of 10 crystals (whose spectra we took from memory), and no efficiency was set against a measured one."}, "notes": ["Strongest means of largest area. Widths aren't calculated, and a narrow line may stand taller.", "The remaining notes are on the crystal's structure and ground state.", "The gap in r²SCAN is typically 20 to 30% too narrow, by our tests."], "caution": "The crystal's structure or ground state is in some doubt; see the notes after the results.", "structure": {"origin_choice": 2, "cell": {"a": 10.814}, "sites": [["La", "16c", 0, 0, 0], ["Zr", "16d", 0.5, 0.5, 0.5], ["O", "8a", 0.125, 0.125, 0.125], ["O", "48f", 0.4184, 0.125, 0.125]], "relaxed_in": "r²SCAN", "starting_structure": "a measured one from the Crystallography Open Database"}, "values": {"lines_allowed_by_symmetry": 6, "strongest_line_cm-1": 293, "strongest_line_percent_of_area": 65, "strongest_line_efficiency_1e-9_per_cm_per_sr": 370, "total_efficiency_1e-9_per_cm_per_sr": 560, "lines": [{"frequency_cm-1": 293, "symmetry": "T2g", "area_percent_of_strongest": 100, "kinetic_energy_and_motion": "O 100%"}, {"frequency_cm-1": 304, "symmetry": "Eg", "area_percent_of_strongest": 21, "kinetic_energy_and_motion": "O 100%"}, {"frequency_cm-1": 382, "symmetry": "T2g", "area_percent_of_strongest": 9, "kinetic_energy_and_motion": "O 100%"}, {"frequency_cm-1": 483, "symmetry": "A1g", "area_percent_of_strongest": 10, "kinetic_energy_and_motion": "O 100%"}, {"frequency_cm-1": 508, "symmetry": "T2g", "area_percent_of_strongest": 10, "kinetic_energy_and_motion": "O 100%"}, {"frequency_cm-1": 737, "symmetry": "T2g", "area_percent_of_strongest": 3, "kinetic_energy_and_motion": "O 100%; stretches Zr–O"}], "optical_modes_by_where_symmetry_allows_them": {"Raman": "A1g + Eg + 4T2g", "infrared": "7T1u", "neither Raman nor infrared": "3A2u + 3Eu + 2T1g + 4T2u"}, "mean_electronic_permittivity": 4.46}, "ground_state": {"method": "r²SCAN", "program": "dft", "energy_above_hull_meV_per_atom": 0, "magnetic_order": "none"}, "notes_on_the_results": {"notes": ["A separate calculation of its harmonic spectrum, by frozen waves, found no imaginary mode at its own wavevectors.", "The remaining notes are on the crystal's structure and ground state.", "Learned potentials relaxed some other structures of this formula and put them higher, and DFT didn't calculate them, so one may still be lower."]}, "run_times": {"this_property": ["r²SCAN DFPT Γ-point phonons, permittivity and Born charges with their ground state (22 atoms, 3×3×3 k-mesh, 4×4×4 k-mesh for the field's response in a reduced basis): 3.0 min on 16 vCPUs (AMD EPYC).", "r²SCAN DFPT Raman tensors and χ⁽²⁾ with their ground state (22 atoms, 2×2×2 k-mesh, 4×4×4 k-mesh for the field's response in a reduced basis): 9.2 min on 16 vCPUs (AMD EPYC).", "Together these used 3.3 vCPU-hours."]}}